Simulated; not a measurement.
{"formula": "Y2Co2GeSiC", "space_group": "Cm", "property": "electric field gradients and quadrupole couplings", "method": {"name": "r²SCAN", "program": "dft", "known_error": "In our tests on 74 crystals, none a known magnet or with a U, 83 quadrupole couplings lay typically 10% from the measured ones, but small ones can be far off, and in four salts with nearly degenerate d orbitals Fe's Mössbauer splittings were mostly 1.6 to 3 times too large."}, "notes": ["The gradients are for atoms at rest. Vzz is the tensor's principal value of largest size. A coupling is the size of eQVzz/h, for the isotope's tabulated quadrupole moment Q (Stone, IAEA, INDC(NDS)-0833, 2021). A site's number counts its element's sites in the structure's order.", "At Y1, Y2, Ge, Si and C, a coarser mesh of k-points may change the gradient by up to a quarter, or by 0.04 × 10²¹ V/m² where it is small.", "The gradients are those of the magnetic state, whose order, uneven filling of the orbitals or slight distortion can give a site a gradient or an asymmetry that the structure's symmetry forbids. Where it makes a site's atoms differ, the largest is given. An NQR line leaves out the hyperfine field of that order, which would split it.", "The remaining notes are on the crystal's structure and ground state.", "r²SCAN puts the magnetic metals Cr, Fe and Co too low in energy beside many of their compounds, so one that has been made can seem unstable, most of all where that element is among its competing phases.", "r²SCAN can give a metal moments that are too large, or that the real one lacks, and can choose the wrong order."], "caution": "Some of these results are doubtful; see the notes after them.", "values": {"sites": {"Y1": {"Vzz_1e21_V_per_m2": -2.34, "asymmetry": 0.67}, "Y2": {"Vzz_1e21_V_per_m2": -2.13, "asymmetry": 0.87}, "Co1": {"Vzz_1e21_V_per_m2": 3.94, "asymmetry": 0.35, "Vzz_axis": "at 35° to its shortest bond (to C)", "isotope": "59Co", "quadrupole_coupling_size_MHz": 40.1, "highest_NQR_line_MHz": 8.48}, "Co2": {"Vzz_1e21_V_per_m2": 3.39, "asymmetry": 0.53, "Vzz_axis": "at 30° to its shortest bond (to C)", "isotope": "59Co", "quadrupole_coupling_size_MHz": 34.4, "highest_NQR_line_MHz": 7.16}, "Ge": {"Vzz_1e21_V_per_m2": 8.76, "asymmetry": 0.11, "isotope": "73Ge", "quadrupole_coupling_size_MHz": 41.5, "highest_NQR_line_MHz": 6.91}, "Si": {"Vzz_1e21_V_per_m2": 4.13, "asymmetry": 0.12}, "C": {"Vzz_1e21_V_per_m2": -2.9, "asymmetry": 0.48}}}, "structure": {"cell": {"a": 10.654, "b": 3.904, "c": 6.812, "beta": 129.33}, "sites": [["Y", "2a", 0, 0, 0], ["Y", "2a", 0.121, 0, 0.5901], ["Co", "2a", 0.362, 0, 0.2011], ["Co", "2a", 0.7522, 0, 0.3733], ["Ge", "2a", 0.4033, 0, 0.5919], ["Si", "2a", 0.724, 0, 0.0076], ["C", "2a", 0.5586, 0, 0.2918]], "relaxed_in": "r²SCAN", "starting_structure": "a calculated one from the Open Quantum Materials Database"}, "ground_state": {"method": "r²SCAN", "program": "dft", "energy_above_hull_meV_per_atom": 25, "magnetic_order": "antiferromagnetic"}, "notes_on_the_results": {"notes": ["By Löwdin's projections, Co1's d orbitals hold 7.85 electrons, and dxy + dx²−y² − (dxz + dyz)/2 − dz² is +0.23, with z along the axis of Vzz; Co2's d orbitals hold 7.84 electrons, and dxy + dx²−y² − (dxz + dyz)/2 − dz² is +0.25, with z along the axis of Vzz. These counts move charge from anions to cations, so they compare only between sites with like neighbours, and to about 0.03 electron. A positive imbalance makes Vzz more positive, but uneven p orbitals, which aren't counted, often outweigh it.", "Where the asymmetry is near 1, Vzz's sign and axis say little."]}, "run_times": {"this_property": ["r²SCAN single point with electric field gradients, 2 runs (14 atoms, spin-polarised): 96 s (480 k-points) and 2.8 min (960 k-points) on 16 vCPUs (AMD EPYC).", "r²SCAN single point (14 atoms, 576 k-points, spin-polarised): 2.2 min on 16 vCPUs (AMD EPYC).", "Together these used 1.8 vCPU-hours."]}}